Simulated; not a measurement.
{"formula": "KCo2In9", "space_group": "P6/mmm", "property": "orbital make-up of the electronic states", "method": {"name": "r²SCAN, with Löwdin's projections of the states", "program": "our DFT code", "known_error": "In our tests on 61 crystals, our DFT code and VASP agreed within 0.05 eV on a centre and 1 point on a share nine times in ten, but another choice of orbitals often changes a share by 10 to 60% of itself, and typically moves a centre by 0.1 eV, or by 0.3 for an early metal's d and 0.7 for a metal's p."}, "notes": ["Our DFT code projects the states on free atoms' orbitals, made orthogonal by Löwdin's method, and our own script averages over energy, so counts and shares are approximate.", "A shell's centre is the mean energy of the middle 80% of its filled states, over all its element's atoms, and its marks are the means around their 10% and 90% points. Its count includes its share of the bonds, so a formally empty shell has one too.", "Energies are from the Fermi level, and states are counted down to −12 eV, or −17 for K 3p, In 5s and In 5p. A shell may have gaps between its marks, so its centre is a mean and needn't be a level. Weight in a distant band can pull a mark far out, and the centre too.", "Densities of states are of both spins, and are converged to about 5%, except beside narrow peaks and in dips. Those at the Fermi level are averaged over about 0.1 eV, so beside a steep edge they take in its tail.", "The empty d shell of K isn't projected on, though those of Ca, Sr and Ba are. So the other atoms' figures take in part of that weight, and can read up to about a fifth higher than they would beside one of those three.", "The rest of the states lies in shells that aren't named, such as most elements' outer s, or in no orbital, as between the atoms. Most metals' empty p shells aren't projected on, so their neighbours' counts and shares take in part of that weight.", "These states are calculated without spin–orbit coupling, which would split In 5p.", "The remaining notes are on the crystal's structure and ground state.", "r²SCAN puts the magnetic metals Cr, Fe and Co too low in energy beside many of their compounds, so one that has been made can seem unstable, most of all where that element is among its competing phases."], "caution": "The crystal's structure or ground state is in some doubt; see the notes after the results.", "structure": {"cell": {"a": 8.751, "c": 4.232}, "sites": [["K", "1a", 0, 0, 0], ["Co", "2c", "1/3", "2/3", 0], ["In", "3f", 0.5, 0, 0], ["In", "6m", 0.2097, 0.4194, 0.5]], "relaxed_in": "r²SCAN", "starting_structure": "a measured one from the Crystallography Open Database"}, "values": {"filled_shells": {"K 3p": {"electrons_per_atom": 6.0, "centre_eV": -15.29, "lower_mark_eV": -15.4, "upper_mark_eV": -15.2}, "Co 3d": {"electrons_per_atom": 8.0, "centre_eV": -1.5, "lower_mark_eV": -2.7, "upper_mark_eV": -0.6}, "In 5s": {"electrons_per_atom": 1.1, "centre_eV": -5.43, "lower_mark_eV": -9.0, "upper_mark_eV": -2.0}, "In 5p": {"electrons_per_atom": 2.0, "centre_eV": -3.31, "lower_mark_eV": -7.9, "upper_mark_eV": -0.7}}, "states_at_the_fermi_level_per_eV_per_atom": 0.23, "mean_states_per_eV_per_atom_in_ranges_from_the_fermi_level": {"−1.5 to 0 eV": 0.78, "−0.3 to 0 eV": 0.24, "0 to 0.3 eV": 0.23, "0 to 1.5 eV": 0.37}, "shares_at_the_fermi_level_percent": {"In 5p": 46, "Co 3d": 42, "In 5s": 8, "the rest": 4}, "states_at_the_fermi_level_per_eV_per_atom_of_its_element": {"Co 3d": 0.58, "In 5s": 0.025, "In 5p": 0.14}}, "ground_state": {"method": "r²SCAN", "program": "our DFT code", "energy_above_hull_meV_per_atom": 1, "magnetic_order": "antiferromagnetic"}, "notes_on_the_results": {"notes": ["Within 1.5 eV of the Fermi level the density of states, per eV and atom and averaged over about 0.1 eV, is highest (1.19) at −1.05 eV. It stays above half of that from −2.33 to −0.48 eV, which reaches beyond those 1.5 eV. Within 1.5 eV of the Fermi level it is lowest (0.19) at +0.35 eV.", "The remaining notes are on the crystal's structure and ground state.", "Only some starts reach its moments, and DFT often gives such a metal moments that the real one lacks, so this one's may not be real."]}, "run_times": {"this_property": ["Our DFT code, r²SCAN single point with density of states (24 atoms, 5×5×5 k-mesh, 648-point k-mesh for the density of states, spin-polarised): 3.3 min on 16 vCPUs (Intel Xeon)."]}}